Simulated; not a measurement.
{"series": "surface segregation, as the face changes (dopant: In; its sublattice: cation sites; crystal: GaN; cover: H)", "what_changes": "the face", "about": "These values are gathered from the members' own records, and the series may have further members that aren't given here. A pair of members is compared in the methods that have both. The methods disagree on it if two put it in opposite orders, each by more than any stated margin, and it's otherwise too close to tell if one is within that margin. Signs are counted likewise. A percentage is null where the mean size is within the margin. Agreement between methods doesn't show that they're right.", "quantities": [{"quantity": "the segregation energy from a deep layer to the lowest site in the outermost layer of the atoms that it replaces, with any cover left in place, in eV", "methods_and_checks": ["Plane-wave PAW DFT on slabs in the DFT code, with no zero-point terms. The structures were relaxed with r²SCAN+rVV10, and any other method is a single point on those. This sort of step missed our check against measurements. Against 6 measured segregation enthalpies on Si(001) and Ge(001), r²SCAN+rVV10 was off by 0.29 eV on average (53% of their mean size), and too low in 4. On the same structures the error was 0.30 eV (53%) in HSE06-D3(BJ), 0.26 eV (47%) in rev-vdW-DF2, 0.28 eV (51%) in RPBE. Of 9 differences over 0.3 eV between those cases, r²SCAN+rVV10 had the right sign in 8, and was off by 0.39 eV (72%) on average. The references are all one laboratory's, from growth that may not have reached equilibrium, and no compound was checked. RPBE has no dispersion term, so can put a state that dispersion binds, as it does a large adsorbed molecule, far too high. The methods' agreement is therefore also counted without it. "], "members": [{"member": "(000-1), with one top atom in four uncovered", "r²SCAN+rVV10": -0.06, "HSE06-D3(BJ)": -0.04, "rev-vdW-DF2": -0.05, "RPBE": -0.06, "ωB97M-V": -0.06}, {"member": "(0001), with one top atom in four uncovered", "r²SCAN+rVV10": -0.43, "HSE06-D3(BJ)": -0.41, "rev-vdW-DF2": -0.42, "RPBE": -0.44, "ωB97M-V": -0.45}, {"member": "(0001)-2×2 with N adatoms", "r²SCAN+rVV10": -0.7, "HSE06-D3(BJ)": -0.67, "rev-vdW-DF2": -0.62, "RPBE": -0.61, "ωB97M-V": -0.69}], "agreement": {"margin": 0.03, "all methods but RPBE": {"on_each_member's_sign": {"agree": 3, "disagree": 0}, "on_each_pair's_order": {"agree": 3, "disagree": 0}}, "all methods": {"on_each_member's_sign": {"agree": 3, "disagree": 0}, "on_each_pair's_order": {"agree": 3, "disagree": 0}}, "HSE06-D3(BJ) against r²SCAN+rVV10": {"on_each_member's_sign": {"agree": 3, "disagree": 0}, "on_each_pair's_order": {"agree": 3, "disagree": 0}, "mean_difference": 0.0233, "mean_absolute_difference_as_percent_of_the_mean_size": 5.9, "mean_absolute_difference_in_changes_between_members_as_percent_of_their_mean_size": 1.6}, "rev-vdW-DF2 against r²SCAN+rVV10": {"on_each_member's_sign": {"agree": 3, "disagree": 0}, "on_each_pair's_order": {"agree": 3, "disagree": 0}, "mean_difference": 0.0333, "mean_absolute_difference_as_percent_of_the_mean_size": 8.4, "mean_absolute_difference_in_changes_between_members_as_percent_of_their_mean_size": 10.9}, "ωB97M-V against r²SCAN+rVV10": {"on_each_member's_sign": {"agree": 3, "disagree": 0}, "on_each_pair's_order": {"agree": 3, "disagree": 0}, "mean_difference": -0.00333, "mean_absolute_difference_as_percent_of_the_mean_size": 2.5, "mean_absolute_difference_in_changes_between_members_as_percent_of_their_mean_size": 4.7}, "RPBE against r²SCAN+rVV10": {"on_each_member's_sign": {"agree": 3, "disagree": 0}, "on_each_pair's_order": {"agree": 3, "disagree": 0}, "mean_difference": 0.0267, "mean_absolute_difference_as_percent_of_the_mean_size": 8.4, "mean_absolute_difference_in_changes_between_members_as_percent_of_their_mean_size": 15.6}}}, {"quantity": "the segregation energy from a deep layer to the lowest site in the second outermost layer of the atoms that it replaces, with any cover left in place, in eV", "methods_and_checks": ["Plane-wave PAW DFT on slabs in the DFT code, with no zero-point terms. The structures were relaxed with r²SCAN+rVV10, and any other method is a single point on those. This sort of step missed our check against measurements. Against 6 measured segregation enthalpies on Si(001) and Ge(001), r²SCAN+rVV10 was off by 0.29 eV on average (53% of their mean size), and too low in 4. On the same structures the error was 0.30 eV (53%) in HSE06-D3(BJ), 0.26 eV (47%) in rev-vdW-DF2, 0.28 eV (51%) in RPBE. Of 9 differences over 0.3 eV between those cases, r²SCAN+rVV10 had the right sign in 8, and was off by 0.39 eV (72%) on average. The references are all one laboratory's, from growth that may not have reached equilibrium, and no compound was checked. RPBE has no dispersion term, so can put a state that dispersion binds, as it does a large adsorbed molecule, far too high. The methods' agreement is therefore also counted without it. "], "members": [{"member": "(000-1), with one top atom in four uncovered", "r²SCAN+rVV10": -0.08, "HSE06-D3(BJ)": -0.07, "rev-vdW-DF2": -0.07, "RPBE": -0.05, "ωB97M-V": -0.08}, {"member": "(0001), with one top atom in four uncovered", "r²SCAN+rVV10": 0.01, "HSE06-D3(BJ)": 0.02, "rev-vdW-DF2": -0.01, "RPBE": -0.04, "ωB97M-V": 0.01}, {"member": "(0001)-2×2 with N adatoms", "r²SCAN+rVV10": -0.7, "HSE06-D3(BJ)": -0.69, "rev-vdW-DF2": -0.65, "RPBE": -0.66, "ωB97M-V": -0.71}], "agreement": {"margin": 0.03, "all methods but RPBE": {"on_each_member's_sign": {"agree": 2, "disagree": 0, "too_close_to_tell": 1}, "on_each_pair's_order": {"agree": 3, "disagree": 0}}, "all methods": {"on_each_member's_sign": {"agree": 2, "disagree": 0, "too_close_to_tell": 1}, "on_each_pair's_order": {"agree": 2, "disagree": 0, "too_close_to_tell": 1}}, "HSE06-D3(BJ) against r²SCAN+rVV10": {"on_each_member's_sign": {"agree": 2, "disagree": 0, "too_close_to_tell": 1}, "on_each_pair's_order": {"agree": 3, "disagree": 0}, "mean_difference": 0.01, "mean_absolute_difference_as_percent_of_the_mean_size": 3.8, "mean_absolute_difference_in_changes_between_members_as_percent_of_their_mean_size": 0.0}, "rev-vdW-DF2 against r²SCAN+rVV10": {"on_each_member's_sign": {"agree": 2, "disagree": 0, "too_close_to_tell": 1}, "on_each_pair's_order": {"agree": 3, "disagree": 0}, "mean_difference": 0.0133, "mean_absolute_difference_as_percent_of_the_mean_size": 10.1, "mean_absolute_difference_in_changes_between_members_as_percent_of_their_mean_size": 9.9}, "ωB97M-V against r²SCAN+rVV10": {"on_each_member's_sign": {"agree": 2, "disagree": 0, "too_close_to_tell": 1}, "on_each_pair's_order": {"agree": 3, "disagree": 0}, "mean_difference": -0.00333, "mean_absolute_difference_as_percent_of_the_mean_size": 1.3, "mean_absolute_difference_in_changes_between_members_as_percent_of_their_mean_size": 1.4}, "RPBE against r²SCAN+rVV10": {"on_each_member's_sign": {"agree": 2, "disagree": 0, "too_close_to_tell": 1}, "on_each_pair's_order": {"agree": 2, "disagree": 0, "too_close_to_tell": 1}, "mean_difference": 0.00667, "mean_absolute_difference_as_percent_of_the_mean_size": 15.2, "mean_absolute_difference_in_changes_between_members_as_percent_of_their_mean_size": 12.7}}}]}